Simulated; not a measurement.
{"formula": "Sc3Hf2Co2", "space_group": "C2/m", "property": "relaxed structure and formation energy", "method": {"name": "r²SCAN", "program": "dft", "known_error": "On magnetic metals in our tests, it missed measured formation enthalpies by 0.08 eV per atom and volumes by 2% on average. Its competing phases and elements may have used any of our builds. Put on one zero, their energies agreed within 0.13 meV per atom in nine of ten, but about one magnetic run in fifty ended in another state."}, "notes": ["A learned potential took the relaxation's first steps, and DFT finished it. No distortion of lower symmetry was looked for, except any that an order of spins or orbitals brings, so the crystal may be unstable against one.", "The values with spin–orbit coupling rest on a further run, with no atom moved and the spins started along c. All the others leave it out.", "The hull is built from a list of measured and predicted phases of these elements, in the same method. Most of those were relaxed by a learned potential and then loosely by DFT, which in a few left the potential's cell as it was.", "In our tests the cohesive energies of 22 transition metals missed by 0.4 eV per atom on average, and a compound carries its elements' errors in proportion.", "The states at the Fermi level are averaged over about 0.1 eV.", "A label such as Sc1 counts that element's sites, in the structure's order.", "The formation energy is relative to hcp Sc (ferromagnetic in r²SCAN, unlike the real metal; the moments lower that metal by about 40 meV per Sc atom), hcp Hf and ferromagnetic fcc Co (lower in r²SCAN than its usual form).", "Our list of phases has no other structure of this formula, so none was compared.", "r²SCAN puts the magnetic metals Cr, Fe and Co too low in energy beside many of their compounds, so one that has been made can seem unstable, most of all where that element is among its competing phases. In our tests, the formation energies of CoSb, Co₂P, Zr₂Co, HfCo₂, FeGe, FeSi and Cr₃Si lay about 0.1 to 0.2 eV per atom above measured ones, but those of Pt's alloys with Cr or Fe (CrPt₃, FePt, FePt₃ and Fe₃Pt) lay about as far below.", "r²SCAN can give a metal moments that are too large, or that the real one lacks, and can choose the wrong order."], "structure": {"cell": {"a": 11.067, "b": 3.223, "c": 8.36, "beta": 115.56}, "sites": [["Sc", "2a", 0, 0, 0], ["Sc", "4i", 0.1156, 0, 0.4353], ["Hf", "4i", 0.3338, 0, 0.1811], ["Co", "4i", 0.3187, 0, 0.7643]], "relaxed_in": "r²SCAN", "before_relaxation": {"source": "a calculated one from the Alexandria database", "space_group": "C2/m", "cell": {"a": 11.01, "b": 3.268, "c": 8.251, "beta": 115.15}, "sites": [["Sc", "2a", 0, 0, 0], ["Sc", "4i", 0.1157, 0, 0.4339], ["Hf", "4i", 0.3341, 0, 0.1823], ["Co", "4i", 0.3188, 0, 0.7677]]}}, "values": {"formation_energy_eV_per_atom": -0.131, "energy_above_hull_meV_per_atom": 105, "cohesive_energy_eV_per_atom": 5.03, "band_gap_eV": 0.0, "states_at_fermi_level_per_eV_per_atom": 0.79, "unenhanced_sommerfeld_coefficient_mJ_per_K2_per_mol_of_atoms": 1.86, "density_g_per_cm3": 7.53, "volume_Å3_per_atom": 19.21, "magnetic_order": "antiferromagnetic", "kind_of_order_is_decided_in_this_method": true, "net_moment_μB_per_formula_unit": 0.0, "formation_energy_with_spin_orbit_eV_per_atom": -0.134, "band_gap_with_spin_orbit_eV": 0.0, "states_at_fermi_level_with_spin_orbit_per_eV_per_atom": 0.82, "dimensions_of_bonding": 3, "is_polar": false, "nearest_neighbours_Å": {"Hf–Co": 2.51, "Sc–Co": 2.64}, "neighbours": {"Sc1": "4 Co at 2.66 Å, 4 Sc (2 at 3.22 and 2 at 3.30 Å) and 6 Hf (4 at 3.27 and 2 at 3.33 Å)", "Sc2": "3 Co (2 at 2.64 and 1 at 2.70 Å), 6 Sc at 3.14 to 3.30 Å and 4 Hf (2 at 3.33 and 2 at 3.41 Å)", "Hf": "2 Co at 2.51 Å (80° apart), 4 Hf at 3.22 Å and 7 Sc (2 at 3.27, 3 at 3.33 and 2 at 3.41 Å)", "Co": "2 Hf at 2.51 Å and 5 Sc (2 at 2.64, 2 at 2.66 and 1 at 2.70 Å)"}, "shortest_distances_of_other_pairs_Å": {"Co–Co": 3.22}, "lowest_mixture_of_other_formulas": [{"formula": "HfCo", "space_group": "Pm-3m", "share_of_atoms": 0.571, "formation_energy_eV_per_atom": -0.412, "structure_is_from": "the Materials Project"}, {"formula": "Sc", "share_of_atoms": 0.429}], "energy_above_that_mixture_meV_per_atom": 105}, "run_times": {"relaxation_and_ground_state": ["The learned potential PET-OMat, first guess at the structure, which DFT may not use (7 atoms): 12 s on 4 vCPUs (AMD EPYC).", "r²SCAN single point, 2 runs (7 atoms): 18 s (400 k-points, light settings) and 29 s (81 k-points, spin-polarised) on 4 vCPUs (AMD EPYC).", "r²SCAN single point, 14 runs (spin-polarised): from 13 s (7 atoms, 400 k-points, light settings) to 2.1 min (7 atoms, 735 k-points) on 16 vCPUs (AMD EPYC), summing to 8.0 min.", "r²SCAN relaxation, 3 runs (spin-polarised): from 34 s (7 atoms, 288 k-points, 8 steps) to 3.1 min (7 atoms, 735 k-points, 8 steps) on 16 vCPUs (AMD EPYC), summing to 5.3 min.", "r²SCAN single point, 5 runs (spin-polarised, light settings): from 3.5 min (14 atoms, 200 k-points) to 7.9 min (28 atoms, 100 k-points) on 16 vCPUs (AMD EPYC), summing to 26 min.", "r²SCAN single point with band energies (14 atoms, 405 k-points, bands at 261 k-points, spin-polarised): 94 s on 16 vCPUs (AMD EPYC).", "r²SCAN single point with density of states (14 atoms, 90 k-points, 720-point k-mesh for the density of states, spin-polarised): 39 s on 16 vCPUs (AMD EPYC).", "r²SCAN+SOC single point with density of states (14 atoms, 90 k-points, 720-point k-mesh for the density of states): 3.3 min on 16 vCPUs (AMD EPYC).", "Together these used 12 vCPU-hours."]}}